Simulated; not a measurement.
{"step": "Ta(CH3O)4* → Ta(CH3O)3* + CH3O*", "face": "ε-TaN(10-11)", "about": "Part of a network of reactions for the thermal atomic layer deposition of TaN on itself. The slab was cut from the crystal at rev-vdW-DF2's lattice (a = 5.210, c = 2.913 Å), and is 9.2 Å thick, with its lowest 58% of atoms held and N outermost. In rev-vdW-DF2 it had the lowest surface energy of 12 endings with the film's own formula, of 4 low-index faces that aren't polar, each in its smallest cell. In rev-vdW-DF2's tests of this slab with Cl, CO and an adatom, a finer k-mesh than the energies' moved an energy of adsorption by up to 0.02 eV (0.7%), a wider cell (where the site was the same) by 0.006 eV (0.3%), and more held layers by 0.03 eV (1.1%), where the percentages are of those energies' mean size. Vibrations are taken on a rigid slab, so by the reduced mass the stretch of a bond to one of its N, other than H's, can be a quarter or more too low. The film is taken to be this form of the crystal, though it may grow in another, or be amorphous.", "method": "Plane-wave PAW DFT in our DFT code. rev-vdW-DF2 made the structures and vibrations, from starts that learned potentials proposed, and r²SCAN+rVV10, optB88-vdW and RPBE are single points on those structures. optB88-vdW is close kin to rev-vdW-DF2, so their agreement shows little, and RPBE has no dispersion, so it binds large fragments too weakly. A star marks what is adsorbed. Each fragment is alone in its cell on a clean face, where a film that grows is crowded and rough. Energies are electronic, with no zero-point energy unless they say so. The slab is Ta48N48, with its lowest 56 atoms held, in a cell of 1.12 nm² by 27.5 Å, with a dipole correction. Its k-mesh is 2×2 shifted for structures and 3×3 shifted for energies, which are extrapolated from a Gaussian smearing of 0.2 eV. Each energy had a search for lower electronic states. rev-vdW-DF2's also tested for a magnet, and the other methods have spin only where it found one. Wavenumbers are with the slab held still, so by the reduced mass the stretch of a bond to one of its atoms is too low, by up to about half where that atom is much the lighter. Reactants and products are each at their lowest found, and apart, from runs that aren't among those timed here. Atoms count as bonded within 1.22 times the sum of their covalent radii plus 0.1 Å, and hollows of different stacking aren't told apart.", "search": "The learned potential PET-MAD began 18 scans and 40 guesses with the bonds half made, and refined the lowest, which it also tried at 24 other places. Another learned potential climbed from 32 copies of the lowest tops. DFT tried 4 of the lowest paths, and a lower one may exist. Moves between sites and conformers are taken to be faster than the step. One calculator jumped between all these structures, which is the likely cause of any warning on its trajectory's energy.", "known_errors": ["Against 15 barriers of small molecules on Ru, Rh, Ir and NiAl, derived from measurements (three are those of functionals that match molecular beams, one of them RPBE), the mean absolute error was 0.41 eV (46% of the mean size) in rev-vdW-DF2, 0.50 (55%) in r²SCAN+rVV10, 0.35 (39%) in optB88-vdW and 0.16 (18%) in RPBE. On average rev-vdW-DF2 put the 7 from the gas 0.56 eV (77%) too low, the 5 splittings on the surface 0.29 eV (31%) too low and the 3 recombinations 0.28 eV (22%) too high. In rev-vdW-DF2, 29 differences between them of over 0.2 eV (0.87 on average) were 58% off, and 86% had the right sign. So rev-vdW-DF2 missed our pass mark (0.2 eV and 25%, with differences under 50% off and 85% right in sign). RPBE met it. Trends between faces are barely tested. No measured case had a halogen, a precursor or a large ligand, or was on Mo or a silicide.", "In all 26 whole reactions that were checked against tabulated enthalpies (of metal halides, carbonyls and RuO₄), all four methods put the way from the gaseous precursor to the film too far uphill, by a mean 1.6 to 1.9 eV a molecule (47% to 57% of the mean size). Their spread doesn't show this error, and how it's shared among the steps is unknown.", "A random 162 steps were searched again on PET-MAD alone, about three times as hard and from another seed. In rev-vdW-DF2 its top was over 0.1 eV lower (about 14% of a typical barrier) in 24, and that much higher in 11. Only 10 of the lower ones were converged saddles that lead to the products, and those were at most 0.5 eV lower.", "As a test of the program alone, VASP made r²SCAN+rVV10 single points on the same structures for 1099 steps of smaller fragments without spin. Its barriers differed from our DFT code's by a mean 0.004 eV (0.6% of their mean size), and by at most 0.03."], "outcome": "The top is a saddle that was converged on DFT's forces, with a negative curvature along its mode. DFT relaxations from its two sides gave the structures before and after it. Those could stop at 0.05 eV/Å, so either may be a shelf and no true minimum.", "top_above_the_reactants_eV": {"rev-vdW-DF2": 0.67, "r²SCAN+rVV10": 0.72, "optB88-vdW": 0.67, "RPBE": 0.49, "range": "0.23 eV, 36% of their mean size (0.05 eV without RPBE)"}, "reaction_energy_eV": {"rev-vdW-DF2": -0.25, "r²SCAN+rVV10": -0.2, "optB88-vdW": -0.23, "RPBE": -0.29, "range": "0.09 eV, 37% of their mean size (0.05 eV without RPBE)", "signs": "agree"}, "rates": {"about": "By transition-state theory, at kT/h over the highest in free energy of the top and the two sides, with no tunnelling, diffusion or count of equivalent paths. Where two fragments meet, a constant is per site, and is to be multiplied by both coverages. The adsorbate's atoms vibrate harmonically on a rigid slab, with imaginary modes and those under 50 cm⁻¹ raised to that, which understates the entropy of what is loosely bound.", "°C": [200, 300, 400], "forward": {"rev-vdW-DF2_zero_point_change_to_the_top_eV": -0.06, "rev-vdW-DF2_prefactor_over_the_top_at_300_°C_per_s": "1.1e+14", "log10_rate_constant_per_s": {"rev-vdW-DF2": [7.4, 8.6, 9.5], "r²SCAN+rVV10": [6.9, 8.2, 9.1], "optB88-vdW": [7.5, 8.7, 9.5], "RPBE": [9.4, 10.3, 10.9], "range": [2.5, 2.1, 1.8], "range_without_RPBE": [0.6, 0.5, 0.4]}}, "backward": {"rev-vdW-DF2_zero_point_change_to_the_top_eV": -0.02, "rev-vdW-DF2_prefactor_over_the_top_at_300_°C_per_s": "9.4e+12", "log10_rate_constant_per_s": {"rev-vdW-DF2": [3.3, 5.0, 6.2], "r²SCAN+rVV10": [3.4, 5.1, 6.3], "optB88-vdW": [3.6, 5.2, 6.4], "RPBE": [4.9, 6.3, 7.3], "range": [1.6, 1.3, 1.1], "range_without_RPBE": [0.3, 0.2, 0.2]}}}, "in_rev-vdW-DF2": {"apart": {"Ta(CH3O)4*": "Ta to 1 N and 4 Ta; O to 1 Ta (×3)", "Ta(CH3O)3*": "Ta to 1 N and 4 Ta; O to 1 Ta (×2)", "CH3O*": "O to 2 Ta"}, "along_the_path": {"before": {"eV_against_the_top_on_the_structures_mesh": -0.16, "parting_Ta1–O21_Å": 2.17, "bonded": "Ta to 2 N and 4 Ta; O to 1 Ta (×3)"}, "top": {"eV_against_the_top_on_the_structures_mesh": 0.0, "parting_Ta1–O21_Å": 2.73, "bonded": "Ta to 2 N and 5 Ta; O to 1 Ta (×3)"}, "after": {"eV_against_the_top_on_the_structures_mesh": -0.48, "parting_Ta1–O21_Å": 3.91, "bonded": "Ta to 2 N and 4 Ta; O to 1 Ta (×3)"}}, "at_the_top": {"bonds_to_the_slab_Å": {"Ta1–N(s)": [2.15, 2.22], "Ta1–Ta(s)": [2.68, 3.21, 3.5, 3.57, 3.64], "O11–Ta(s)": [2.13], "O16–Ta(s)": [2.33], "O21–Ta(s)": [2.01]}, "own_bonds_Å": {"Ta1–O6": 1.92, "C2–O6": 1.41, "Ta1–O11": 2.16, "C7–O11": 1.44, "Ta1–O16": 1.98, "C12–O16": 1.42, "C17–O21": 1.43}, "bader_charge_e": -0.26, "bader_charges_e": {"Ta1": 2.24, "C2": 0.53, "O6": -1.12, "C7": 0.45, "O11": -1.19, "C12": 0.49, "O16": -1.18, "C17": 0.49, "O21": -1.16}, "work_function_eV": {"clean": 4.28, "with_it": 3.13}, "d_band_centre_of_the_bonded_atoms_when_clean_eV": 0.92, "largest_move_of_a_slab_atom_Å": 0.15, "wavenumbers_cm-1": "132i 52 59 63 75 80 96 98 102 120 139 144 151 158 166 172 189 199 207 241 258 292 315 420 439 452 515 987 1006 1049 1070 1122 1124 1130 1131 1141 1145 1148 1155 1404 1407 1409 1412 1418 1429 1434 1436 1437 1441 1445 1451 2853 2893 2898 2920 2937 2961 2966 2976 2978 2988 2991 3009", "structure_Å": "Ta1 0.00 0.00 1.11; C2 -1.92 -1.45 3.08; H3 -1.94 -2.38 2.48; H4 -1.86 -1.73 4.15; H5 -2.85 -0.88 2.90; O6 -0.79 -0.68 2.73; C7 2.52 -1.37 2.48; H8 1.71 -1.84 3.06; H9 3.29 -2.12 2.24; H10 2.96 -0.54 3.05; O11 1.98 -0.87 1.24; C12 1.23 2.65 2.47; H13 0.62 3.56 2.36; H14 2.30 2.91 2.38; H15 1.03 2.18 3.45; O16 0.90 1.74 1.42; C17 -2.42 2.23 2.67; H18 -2.06 1.60 3.49; H19 -1.87 3.19 2.68; H20 -3.49 2.43 2.81; O21 -2.22 1.55 1.43; Ta(s) -1.06 -0.25 -1.34; Ta(s) 0.91 2.41 -0.81; Ta(s) 0.87 -2.91 -0.89; N(s) 0.99 0.33 -0.85; Ta(s) -2.24 2.32 -0.43; Ta(s) 3.11 -0.27 -0.47; N(s) -0.57 -1.81 0.11"}}, "run_times": ["a search for a fragment's poses with the learned potential PET-MAD (117 atoms): 2,493 s on 16 vCPUs (Intel Xeon).", "a search for a step's saddles with the learned potential PET-MAD (117 atoms): 1,216 s on 16 vCPUs (Intel Xeon).", "rev-vdW-DF2 search for a saddle and its ends in our DFT code, with the learned potential PET-MAD choosing the steps, 2 runs (117 atoms): 1,654 to 2,978 s each on 16 vCPUs (Intel Xeon).", "rev-vdW-DF2 relaxation of a slab in our DFT code (96 atoms): 72 s on 16 vCPUs (AMD EPYC).", "rev-vdW-DF2 single point on a slab in our DFT code, with a search for lower electronic states, 3 runs (96 to 117 atoms): 88 to 1,479 s each on 16 vCPUs (AMD EPYC, Intel Xeon).", "r²SCAN+rVV10 single point on a slab in our DFT code, with a search for lower electronic states, 2 runs (96 to 117 atoms): 280 to 1,263 s each on 16 vCPUs (AMD EPYC, Intel Xeon).", "optB88-vdW single point on a slab in our DFT code, with a search for lower electronic states, 2 runs (96 to 117 atoms): 123 to 127 s each on 16 vCPUs (AMD EPYC, Intel Xeon).", "RPBE single point on a slab in our DFT code, with a search for lower electronic states, 2 runs (96 to 117 atoms): 103 to 234 s each on 16 vCPUs (Intel Xeon).", "searches for saddles and their ends with a learned potential, and not DFT (117 atoms): 41 s on one shared H100.", "rev-vdW-DF2 force constants of an adsorbate by finite differences in our DFT code, 4 runs (117 atoms): 960 to 2,440 s each on 16 vCPUs (AMD EPYC, Intel Xeon)."]}